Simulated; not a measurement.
{"formula": "BiVO4", "space_group": "I4_1/amd", "property": "barrier to an atom's migration", "of": {"atom": "O", "mechanism": "interstitial", "path": "the easiest that leads in all three directions"}, "method": {"name": "r²SCAN in a supercell, on paths from nudged elastic bands in the learned potential PET-MAD", "program": "The DFT code, with UPET 0.3.1 and ASE 3.30 for the paths", "known_error": "For insulators' own interstitials we have compared only four barriers with measurements, and plain r²SCAN was 0.2 to 0.4 eV too low for F in three fluorites, and 0.06 for Ag in AgBr; the highest of those barriers is about 1.0 eV."}, "notes": ["The barrier is the least energy, above the lowest form of one isolated interstitial, at which the hops that were found join into one network in three directions. The energy to make the interstitial, its binding to other defects, and zero-point motion are left out.", "The supercell has 48 atoms and repeats every 9.7 Å, with the crystal's lattice held. The supercell is neutral, but its interstitial may pass charge to the crystal's bands, and a real one may be charged.", "The potential's own figures, the hops' lengths and the size corrections come from structures that the learned potential PET-MAD relaxed and DFT didn't. The potential was trained on r²SCAN.", "Each energy has its own size correction, for the strain between the defect and its periodic copies, which the potential finds in a cell of 288 atoms.", "For such a defect a potential can be much farther from DFT than for a simple ion in a salt.", "The search follows a limited number of forms and hops, and can miss a lower path.", "Fixed settings of the search for hops, unless a run says otherwise: BFGS relaxes the defect's forms to 0.015 eV/Å or for 150 steps, whichever comes first. Each hop is first relaxed halfway along, in up to 5 of the roomiest ways past the atoms in between. Only hops that may bear on a barrier, and a few more, get a band, by one of those ways. Another way gets one only if its middle lies below that band's top, so a lower way can be missed. A band starts with 5 to 9 images between its ends, and has springs of 1 eV/Å² and the improved tangent. FIRE moves it to 0.3 eV/Å or for 25 steps, and then, with its top image climbing and looser limits for the others, to 0.04 eV/Å or for 80 steps. A band that passes a resting place is split there. A top image that hasn't settled is then moved on its own, by BFGS. A hop is given up if its ends relax to other places, if over 0.12 eV/Å is left on its top image, or if an atom jumps over 2.2 Å between images. In a larger cell BFGS relaxes each form and saddle to 0.01 eV/Å or for 110 steps, with a saddle kept from moving along its unstable mode, or along its band if none is found. It counts as lost there if its fastest atom's distance to one of its 4 nearest neighbours changes by over 0.3 Å. Any band still running 120 minutes into the search is stopped, and so is any relaxation at 180 minutes.", "Fixed settings of the denser bands in PET-MAD: up to 12 hops that still have no saddle, and may decide the easiest path or the barrier that was asked for, get such bands from two starts, and keep the lower. Those have 7 to 35 images between their ends, whatever number the run has set, and springs of 5 eV/Å². FIRE moves them whole for up to 250 steps, and only then do their top images climb, by BFGS. They are given up 220 minutes into the search, and in this potential the search's other two limits on time are 180 minutes longer than usual.", "Fixed settings of DFT's correction of a hop: it takes up to 10 quasi-Newton steps, which start from the potential's force constants and move no atom over 0.2 Å. They end once the next is predicted to change the energy by under 0.02 eV, or 0.06 after the last that is allowed, and that change is added. A saddle whose first forces reach 0.15 eV/Å (rms) is also tested by a step off it, if any step is left.", "The values leave out spin–orbit coupling.", "The remaining notes are on the crystal's structure and ground state.", "With spin–orbit coupling a gap in r²SCAN is usually too narrow, so it needn't be nearer the real one than the gap without."], "caution": "Some of these results are doubtful; see the notes after them.", "structure": {"origin_choice": 2, "cell": {"a": 7.303, "c": 6.441}, "sites": [["Bi", "4a", 0, 0.75, 0.125], ["V", "4b", 0, 0.25, 0.375], ["O", "16h", 0, 0.0689, 0.2059]], "relaxed_in": "r²SCAN", "starting_structure": "a measured one from the Crystallography Open Database"}, "values": {"barrier_in_all_three_directions_eV": 1.17, "hops_calculated_in_DFT": [{"between": "two like interstitial sites", "atoms_move_by_Å": [2.58, 0.83], "saddle_above_the_lowest_form_eV": 1.17}], "neighbours_of_the_atom_that_moves_farthest": {"at_the_limiting_saddle": "1 V at 2.21 Å, 1 Bi at 2.32 Å and 2 O at 1.74 to 1.96 Å", "nearest_other_atom_there": "O at 2.65 Å", "nearest_V_there_had_they_not_moved": "2.15 Å", "nearest_V_when_it_is_on_its_lattice_site": "1 at 1.71 Å"}, "size_correction_in_the_barrier_eV": 0.0, "by_the_learned_potential_alone": {"barrier_in_all_three_directions_eV": 1.22, "energies_along_the_limiting_hop_without_size_correction_eV": [0.0, 0.0, 0.02, 0.22, 0.98, 1.22, 1.05, 0.96, 0.81, 0.56, 0.36, 0.21, 0.1, 0.04, 0.02, 0.01], "limiting_hop_bows_by_Å": 0.3}}, "ground_state": {"method": "r²SCAN", "program": "dft", "energy_above_hull_meV_per_atom": 0, "magnetic_order": "none"}, "notes_on_the_results": {"notes": ["As the potential relaxes it, without DFT, the interstitial is at (0.30, 0.16, 0.02), with 1 V at 1.84 Å and 1 O at 1.48 Å.", "The path also needs 1 other kind of hop, with a lower saddle, which this calculation left to the potential.", "The interstitial and the saddle were both started with a spin, and ended with none.", "On the potential's interstitial and saddle, r²SCAN found forces of 0.12 eV/Å (rms). Relaxing them in r²SCAN moved atoms by up to 0.11 Å. That took 1 step for the interstitial and 1 step for the saddle.", "Of 21 candidate hops, the potential has a finished band for 9. The search dropped 7 of the 21 beforehand, for lying over about 5 eV halfway or for sliding to another resting place. With no correction for the cell's size, it has the limiting hop's top at 1.22 eV. The lowest hop that this calculation left to the potential is one in which 2 atoms move together, by 0.83 and 0.83 Å, with its top at 0.08 eV. Those with no finished band include one in which 2 atoms move, by 2.89 and 0.83 Å, whose roughly relaxed middle lies at 1.02 eV.", "The easiest path takes 1.17 eV, by a calculation that rests partly on structures which only the potential relaxed.", "In the supercell the potential has 1.22 eV for the saddle that limits its own easiest path, and on the same structures, with no atom moved, a second potential, PET-OMat, has 1.03 eV.", "The remaining notes are on the crystal's structure and ground state.", "Without spin–orbit coupling, a wide gap in r²SCAN of an oxide of Bi is typically within about 10% of the measured edge of absorption."]}, "run_times": {"this_property": ["The learned potential PET-MAD, relaxations and nudged elastic bands for an interstitial's hops, then single points of the smaller cell in PET-OMat (49 atoms, at least 9 paths, minima and saddles relaxed again with 289 atoms): 4.1 h on 16 vCPUs (AMD EPYC).", "The learned potential PET-MAD, finite-difference Hessian to precondition DFT's steps, 2 runs (49 atoms): 42 to 53 s each on 4 vCPUs (AMD EPYC).", "r²SCAN single point, 4 runs (49 atoms, 1 k-point, spin-polarised): 20 to 39 s each on 4 vCPUs, summing to 1.8 min.", "Together these used 66 vCPU-hours."]}}